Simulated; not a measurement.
{"formula": "Tl2CeUO6", "space_group": "Fm-3m", "property": "electric field gradients and quadrupole couplings", "method": {"name": "r²SCAN", "program": "dft", "known_error": "In our tests on 74 crystals, 83 quadrupole couplings of various elements lay typically 10% from the measured ones, and within 25% four times in five, though small ones can be far off."}, "notes": ["The gradients are for atoms at rest. Vzz is the tensor's principal value of largest size. A coupling is the size of eQVzz/h, for the isotope's tabulated quadrupole moment Q (Stone, IAEA, INDC(NDS)-0833, 2021).", "Spin–orbit coupling is left out, which can move the gradients at and beside Tl, Ce and U. In our tests it moved some heavy elements' by next to nothing, and Bi's in Bi₂Se₃ by over half.", "The remaining notes are on the crystal's structure and ground state.", "Where empty 5f levels set the gap, that in r²SCAN can be far narrower than a hybrid functional's, and we haven't tested it against measurement.", "With spin–orbit coupling a gap in r²SCAN is usually too narrow, so it needn't be nearer the real one than the gap without."], "values": {"sites": {"Tl": {"Vzz_1e21_V_per_m2": 0.0}, "Ce": {"Vzz_1e21_V_per_m2": 0.0}, "U": {"Vzz_1e21_V_per_m2": 0.0}, "O": {"Vzz_1e21_V_per_m2": 1.31, "asymmetry": 0.0, "Vzz_axis": "along ⟨100⟩ (along its bonds to Ce and U)", "isotope": "17O", "quadrupole_coupling_size_MHz": 0.812, "highest_NQR_line_MHz": 0.244}}}, "structure": {"cell": {"a": 8.7}, "sites": [["Tl", "8c", 0.25, 0.25, 0.25], ["Ce", "4a", 0, 0, 0], ["U", "4b", 0.5, 0.5, 0.5], ["O", "24e", 0.2599, 0, 0]], "relaxed_in": "r²SCAN", "starting_structure": "a calculated one from the Alexandria database"}, "ground_state": {"method": "r²SCAN", "program": "dft", "energy_above_hull_meV_per_atom": 53, "magnetic_order": "none"}, "notes_on_the_results": {"notes": ["Among the atoms of O, Vzz lies along 3 different directions.", "By Löwdin's projections, O's p orbital along the axis of Vzz holds 1.51 electrons, and the two across it 1.62 each on average. These counts move charge from anions to cations, so they compare only between sites with like neighbours, and to about 0.03 electron. In our tests an imbalance of under 0.2 electron followed the gradient poorly."]}, "run_times": {"this_property": ["r²SCAN single point with electric field gradients (10 atoms, 6×6×6 k-mesh): 23 s on 4 vCPUs (Intel Xeon).", "r²SCAN single point (10 atoms, 6×6×6 k-mesh): 16 s on 4 vCPUs (Intel Xeon).", "Together these used 2.6 vCPU-minutes."]}}